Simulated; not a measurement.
{"formula": "LuCuAl", "space_group": "P-62m", "property": "relaxed structure and formation energy", "method": {"name": "r²SCAN", "program": "dft", "known_error": "On alloys and other crystals with few anions or none in our tests, it missed measured formation enthalpies by 0.05 eV per atom and volumes by 1.5% on average. Its competing phases and elements may have used one too. Put on one zero, their energies agreed within 0.13 meV per atom in nine of ten, but about one magnetic run in fifty ended in another state."}, "notes": ["A learned potential took the relaxation's first steps, and DFT finished it. No distortion of lower symmetry was looked for, except any that an order of spins or orbitals brings, so the crystal may be unstable against one.", "The hull is built from a list of measured and predicted phases of these elements, in the same method. Most of those were relaxed by a learned potential and then loosely by DFT, which in a few left the potential's cell as it was.", "In our tests the cohesive energies of 22 transition metals missed by 0.4 eV per atom on average, and a compound carries its elements' errors in proportion.", "The states at the Fermi level are averaged over about 0.1 eV.", "A label such as Cu1 counts that element's sites, in the structure's order.", "The formation energy is relative to hcp Lu (ferromagnetic in r²SCAN, unlike the real metal; the moments lower it by about 25 meV per atom), fcc Cu and fcc Al."], "values": {"formation_energy_eV_per_atom": -0.496, "energy_above_hull_meV_per_atom": 0, "cohesive_energy_eV_per_atom": 4.43, "band_gap_eV": 0.0, "states_at_fermi_level_per_eV_per_atom": 0.54, "unenhanced_sommerfeld_coefficient_mJ_per_K2_per_mol_of_atoms": 1.27, "density_g_per_cm3": 8.23, "volume_Å3_per_atom": 17.87, "magnetic_order": "none", "dimensions_of_bonding": 3, "is_polar": false, "nearest_neighbours_Å": {"Cu–Al": 2.56, "Lu–Cu": 2.85}, "neighbours": {"Lu": "5 Cu at 2.85 Å, 6 Al (2 at 3.09 and 4 at 3.16 Å) and 4 Lu at 3.58 Å", "Cu1": "6 Al at 2.56 Å and 3 Lu at 2.85 Å", "Cu2": "3 Al at 2.68 Å and 6 Lu at 2.85 Å", "Al": "4 Cu (2 at 2.56 and 2 at 2.68 Å), 2 Al at 2.83 Å and 6 Lu (2 at 3.09 and 4 at 3.16 Å)"}, "shortest_distances_of_other_pairs_Å": {"Cu–Cu": 3.93}, "lowest_mixture_of_other_formulas": [{"formula": "Lu2Cu2Al", "space_group": "P4/mbm", "share_of_atoms": 0.482, "formation_energy_eV_per_atom": -0.371, "structure_is_by_analogy": true}, {"formula": "LuAl2", "space_group": "Fd-3m", "share_of_atoms": 0.263, "formation_energy_eV_per_atom": -0.543, "structure_is_from": "the Materials Project"}, {"formula": "Lu6Cu16Al7", "space_group": "Fm-3m", "share_of_atoms": 0.254, "formation_energy_eV_per_atom": -0.407, "structure_is_by_analogy": true}], "energy_above_that_mixture_meV_per_atom": -70}, "structure": {"cell": {"a": 6.876, "c": 3.927}, "sites": [["Lu", "3f", 0.4149, 0, 0], ["Cu", "1a", 0, 0, 0], ["Cu", "2d", "1/3", "2/3", 0.5], ["Al", "3g", 0.762, 0, 0.5]], "relaxed_in": "r²SCAN", "before_relaxation": {"source": "a calculated one from the Open Quantum Materials Database", "space_group": "P-62m", "cell": {"a": 6.888, "c": 3.972}, "sites": [["Lu", "3f", 0.4153, 0, 0], ["Cu", "1a", 0, 0, 0], ["Cu", "2d", "1/3", "2/3", 0.5], ["Al", "3g", 0.7614, 0, 0.5]]}}, "notes_on_the_results": {"notes": ["Learned potentials relaxed some other structures of this formula and put them higher, and DFT didn't calculate them. The nearest is in space group Imma, and is estimated to lie about 70 meV per atom higher.", "The relaxed crystal is itself among the listed phases, one built by analogy with a form of TmCuAl.", "No lower state came from starting with parallel or opposed spins."]}, "run_times": {"relaxation_and_ground_state": ["r²SCAN single point, 11 runs: from 11 s (9 atoms, 225 k-points, light settings) to 46 s (18 atoms, 5×5×5 k-mesh, spin-polarised, light settings) on 4 vCPUs (AMD EPYC), summing to 3.9 min.", "r²SCAN single point, 3 runs (18 atoms, spin-polarised, light settings): from 32 s (180 k-points) to 37 s (162 k-points) on 16 vCPUs (AMD EPYC), summing to 1.7 min.", "r²SCAN relaxation (9 atoms, 360 k-points, 5 steps): 36 s on 4 vCPUs (AMD EPYC).", "r²SCAN relaxation (9 atoms, 832 k-points, 5 steps): 17 s on 16 vCPUs (AMD EPYC).", "r²SCAN single point with band energies (9 atoms, 360 k-points, bands at 144 k-points): 12 s on 16 vCPUs (AMD EPYC).", "Together these used 53 vCPU-minutes."]}}